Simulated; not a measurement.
{"material": "amorphous La₀.₈Y₀.₂O₁.₂₉N₀.₁₄ on GaN", "family": "amorphous insulators on GaN and silicon carbide", "design": {"channel": "GaN", "host": "La", "guest": "Y", "share": 0.2, "nitrogen": 0.1}, "what": "one cell of amorphous La₀.₈Y₀.₂O₁.₂₉N₀.₁₄", "formula": "La32Y8N6O51", "method": "Quenched from the melt with the learned potential PET-MAD, which also gave the vibrations, and relaxed with its cell in r²SCAN (our DFT code). The gap with vibrations is from one snapshot, so its difference from the gap at rest is noisy. A gap is at Γ. It passes over one filled level for every 20 anions, and up to as many empty ones that are spread over fewer than ten atoms. The optical permittivity is from r²SCAN in VASP.", "check_against_measurements": {"summary": "Barriers for holes were compared with 18 photoemission values from three groups, mostly of simple oxides on GaN. A change of insulator within one group's values was 0.63 eV off, against 1.03 eV for predicting no change, but among the metal oxides alone it was hardly better than predicting no change. Barriers for electrons failed the same check (1.6 eV off, no better than no change), and oxynitrides, the interface's own dipole and the other properties are unchecked.", "properties": {"barrier for holes": {"bar": "missed, with an error in a change of 0.63 eV, where 0.5 was allowed and predicting no change gives 1.03", "least_change_taken_as_resolved": "0.65 eV"}}, "failed": {"barrier for electrons": "an error in a change of 1.63 eV, against a bar of 0.50 and 1.60 for predicting no change"}}, "known_limit": "Against 12 measured cases on GaN and SiC, ten of this method's conduction edges were within about 0.8 eV, as often high as low. MgO's was about 3 eV too low, and that of an oxide of Al and Ti 1.5 eV too high. So a change in the barrier for electrons between insulators was no better than predicting none.", "caveats": ["By our own rule, a cell is partly crystallised if its cations' strongest Bragg peak is over half a perfect crystal's. Glassy ones have 0.15 to 0.4 of it, and some lie between.", "The hybrid's gaps of these glasses can miss those of real films by about 2 eV either way. Silica's is 9.9 eV against a measured 8.9 (Afanas'ev and Stesmans, 2000), and MgO's barriers on GaN are 2.3 eV for holes and 0.1 for electrons, against a measured 1.2 and 2.8 (Supardan and colleagues, 2019)."], "quench_ps": 13.8, "partly_crystallised": false, "density_g_cm3": 5.667, "optical_permittivity_zz": 4.368, "gap_ev": {"r2scan": 2.628, "hse06": 3.42, "dielectric_dependent_pbe0": 3.991, "dielectric_dependent_pbe0_with_vibrations": 3.719}, "cations": {"La": {"anions_around": 5.875, "median_bond_angstrom": 2.442}, "Y": {"anions_around": 5.75, "median_bond_angstrom": 2.274}}, "largest_force_left_ev_angstrom": 0.041, "structure_from_learned_potential": {"lattice_angstrom": [[12.135, 0.0, 0.0], [0.0, 12.135, 0.0], [0.0, 0.0, 12.135]], "sites_fractional": [["O", 0.4474, 0.8072, 0.6274], ["O", 0.6627, 0.8325, 0.8749], ["O", 0.0258, 0.5361, 0.9691], ["O", 0.5807, 0.3805, 0.7994], ["La", 0.2701, 0.8741, 0.4952], ["Y", 0.8836, 0.163, 0.7004], ["O", 0.8947, 0.861, 0.9142], ["La", 0.9893, 0.8707, 0.2277], ["La", 0.2766, 0.5595, 0.5548], ["O", 0.7984, 0.2872, 0.7963], ["O", 0.9306, 0.7053, 0.1327], ["La", 0.2087, 0.5663, 0.9116], ["O", 0.6529, 0.7932, 0.3643], ["O", 0.2333, 0.0823, 0.0422], ["O", 0.9299, 0.7653, 0.6681], ["La", 0.0245, 0.6955, 0.4965], ["Y", 0.7097, 0.1801, 0.4686], ["O", 0.7123, 0.615, 0.0486], ["La", 0.4388, 0.0462, 0.0312], ["Y", 0.8162, 0.8807, 0.748], ["O", 0.0905, 0.1784, 0.2942], ["O", 0.4559, 0.0905, 0.6595], ["La", 0.3413, 0.6947, 0.273], ["N", 0.0471, 0.2294, 0.8705], ["La", 0.2971, 0.0839, 0.7883], ["La", 0.5659, 0.7154, 0.5112], ["La", 0.9087, 0.1821, 0.2105], ["O", 0.2186, 0.6406, 0.1107], ["La", 0.8176, 0.4282, 0.4029], ["O", 0.3577, 0.6957, 0.9257], ["O", 0.4149, 0.942, 0.8598], ["Y", 0.5925, 0.1889, 0.2393], ["Y", 0.077, 0.869, 0.6931], ["La", 0.5373, 0.7313, 0.0134], ["La", 0.2482, 0.8262, 0.044], ["La", 0.5638, 0.953, 0.7272], ["Y", 0.5435, 0.9132, 0.2667], ["N", 0.2068, 0.4059, 0.2114], ["La", 0.9032, 0.3723, 0.935], ["O", 0.4438, 0.1865, 0.893], ["O", 0.1901, 0.7228, 0.6458], ["La", 0.5207, 0.4369, 0.3936], ["La", 0.7884, 0.9113, 0.4459], ["La", 0.0297, 0.0238, 0.9283], ["La", 0.145, 0.356, 0.3809], ["O", 0.2436, 0.9539, 0.6698], ["O", 0.2046, 0.6868, 0.4104], ["O", 0.6538, 0.0392, 0.3515], ["O", 0.4421, 0.0816, 0.2292], ["O", 0.9889, 0.3326, 0.1079], ["O", 0.9235, 0.0213, 0.0899], ["N", 0.764, 0.2633, 0.3146], ["O", 0.8947, 0.76, 0.3628], ["O", 0.7856, 0.3159, 0.5614], ["O", 0.2677, 0.4925, 0.7415], ["La", 0.7228, 0.4437, 0.6957], ["La", 0.3258, 0.7905, 0.766], ["O", 0.917, 0.0142, 0.3289], ["O", 0.9638, 0.003, 0.7463], ["La", 0.7482, 0.9537, 0.0089], ["O", 0.5116, 0.3514, 0.1968], ["N", 0.4223, 0.8567, 0.1165], ["O", 0.8286, 0.0683, 0.5542], ["O", 0.1764, 0.89, 0.218], ["Y", 0.3621, 0.4462, 0.1306], ["Y", 0.6426, 0.4625, 0.1197], ["O", 0.643, 0.5251, 0.5241], ["O", 0.4835, 0.5836, 0.1424], ["O", 0.8344, 0.5244, 0.8237], ["O", 0.1591, 0.883, 0.8727], ["O", 0.6244, 0.1031, 0.0713], ["O", 0.3354, 0.3789, 0.4676], ["O", 0.6958, 0.5152, 0.2805], ["O", 0.2512, 0.0701, 0.4387], ["O", 0.7304, 0.335, 0.0284], ["O", 0.689, 0.8564, 0.6103], ["La", 0.0571, 0.5315, 0.1667], ["La", 0.6469, 0.222, 0.8972], ["O", 0.4195, 0.8372, 0.3726], ["O", 0.7301, 0.0515, 0.8114], ["N", 0.2907, 0.4042, 0.9688], ["La", 0.2484, 0.0633, 0.2478], ["O", 0.2812, 0.2492, 0.6895], ["La", 0.0391, 0.0732, 0.4705], ["La", 0.117, 0.3431, 0.7015], ["La", 0.7576, 0.694, 0.2315], ["La", 0.1586, 0.2723, 0.0404], ["N", 0.0712, 0.8866, 0.5027], ["O", 0.9894, 0.4696, 0.3372], ["O", 0.4295, 0.601, 0.4222], ["O", 0.6674, 0.8407, 0.1377], ["La", 0.8725, 0.6662, 0.9435], ["O", 0.1129, 0.4728, 0.5479], ["O", 0.5416, 0.2446, 0.4295], ["La", 0.3977, 0.3607, 0.8093], ["La", 0.38, 0.1924, 0.5211], ["O", 0.0272, 0.221, 0.597]]}, "structure_after_r2scan": {"lattice_angstrom": [[12.185, 0.432, -0.387], [0.432, 11.831, -0.216], [-0.387, -0.216, 12.342]], "sites_fractional": [["O", 0.4361, 0.758, 0.6341], ["O", 0.6478, 0.7929, 0.9018], ["O", 0.9999, 0.5548, 0.9764], ["O", 0.5777, 0.3758, 0.8167], ["La", 0.2871, 0.8908, 0.5133], ["Y", 0.9259, 0.1947, 0.6961], ["O", 0.8805, 0.8646, 0.8783], ["La", 0.9815, 0.8987, 0.2293], ["La", 0.3044, 0.5628, 0.5487], ["O", 0.7949, 0.2628, 0.7989], ["O", 0.8787, 0.7862, 0.1035], ["La", 0.1813, 0.5735, 0.9196], ["O", 0.6678, 0.7999, 0.3699], ["O", 0.2275, 0.0637, 0.0281], ["O", 0.9116, 0.8067, 0.6078], ["La", 0.0506, 0.6871, 0.4719], ["Y", 0.7314, 0.1801, 0.4683], ["O", 0.7133, 0.5934, 0.0565], ["La", 0.4384, 0.0356, 0.0287], ["Y", 0.8133, 0.9348, 0.7218], ["O", 0.0839, 0.1678, 0.2775], ["O", 0.4254, 0.0397, 0.6505], ["La", 0.3493, 0.7033, 0.2769], ["N", 0.0504, 0.2838, 0.8407], ["La", 0.2967, 0.0878, 0.7794], ["La", 0.578, 0.7165, 0.5059], ["La", 0.8951, 0.2105, 0.1906], ["O", 0.2215, 0.6226, 0.1177], ["La", 0.8274, 0.4389, 0.4155], ["O", 0.3488, 0.68, 0.9405], ["O", 0.3989, 0.9179, 0.8719], ["Y", 0.6003, 0.182, 0.2249], ["Y", 0.0682, 0.8712, 0.6703], ["La", 0.5277, 0.7175, 0.0267], ["La", 0.2461, 0.8241, 0.0468], ["La", 0.549, 0.907, 0.7494], ["Y", 0.5414, 0.9192, 0.2792], ["N", 0.2074, 0.3925, 0.2105], ["La", 0.8913, 0.383, 0.9275], ["O", 0.4422, 0.1767, 0.8927], ["O", 0.1741, 0.7162, 0.6313], ["La", 0.5347, 0.4232, 0.3977], ["La", 0.811, 0.8994, 0.4589], ["La", 0.0239, 0.9803, 0.9317], ["La", 0.1627, 0.3454, 0.3759], ["O", 0.2314, 0.9385, 0.6898], ["O", 0.2237, 0.686, 0.4093], ["O", 0.6362, 0.0607, 0.3612], ["O", 0.4431, 0.0909, 0.2191], ["O", 0.9929, 0.3366, 0.0927], ["O", 0.9142, 0.0375, 0.0803], ["N", 0.748, 0.284, 0.3171], ["O", 0.9135, 0.7618, 0.3421], ["O", 0.8264, 0.3138, 0.5681], ["O", 0.2734, 0.5179, 0.7477], ["La", 0.7004, 0.4154, 0.6854], ["La", 0.309, 0.7593, 0.7723], ["O", 0.8893, 0.0362, 0.339], ["O", 0.9784, 0.0213, 0.758], ["La", 0.7459, 0.9344, 0.0153], ["O", 0.5118, 0.35, 0.2027], ["N", 0.4077, 0.8547, 0.136], ["O", 0.8308, 0.0635, 0.5844], ["O", 0.1689, 0.8911, 0.2123], ["Y", 0.3507, 0.4541, 0.1341], ["Y", 0.6504, 0.4512, 0.1435], ["O", 0.6603, 0.5232, 0.5239], ["O", 0.4861, 0.5795, 0.1525], ["O", 0.8101, 0.5214, 0.8033], ["O", 0.1382, 0.8251, 0.8689], ["O", 0.6243, 0.0962, 0.0685], ["O", 0.3528, 0.3742, 0.4612], ["O", 0.708, 0.5324, 0.291], ["O", 0.2655, 0.0857, 0.4351], ["O", 0.7474, 0.3111, 0.0524], ["O", 0.6757, 0.8612, 0.6177], ["La", 0.0579, 0.5202, 0.1664], ["La", 0.6507, 0.2094, 0.9046], ["O", 0.4301, 0.8448, 0.3874], ["O", 0.6879, 0.0222, 0.8302], ["N", 0.2776, 0.4056, 0.9735], ["La", 0.2547, 0.058, 0.2436], ["O", 0.3047, 0.2625, 0.6872], ["La", 0.0491, 0.0879, 0.4515], ["La", 0.134, 0.3719, 0.6856], ["La", 0.7622, 0.7038, 0.2244], ["La", 0.158, 0.2666, 0.0184], ["N", 0.0859, 0.9032, 0.4881], ["O", 0.9923, 0.4651, 0.3292], ["O", 0.4447, 0.5959, 0.4184], ["O", 0.6432, 0.8473, 0.1427], ["La", 0.8281, 0.6738, 0.9229], ["O", 0.1344, 0.4861, 0.5267], ["O", 0.5804, 0.2734, 0.5229], ["La", 0.3966, 0.3716, 0.8284], ["La", 0.4096, 0.1909, 0.5355], ["O", 0.0615, 0.2266, 0.5887]]}, "run_times": ["r²SCAN and HSE06 on the channel's crystal in our DFT code (4 atoms): 11 s on 16 vCPUs (Intel Xeon).", "melt, quench and vibrations of the glass with PET-MAD, 6 runs (97 atoms): 1,640 to 1,784 s each on 4 vCPUs (AMD EPYC).", "r²SCAN relaxation of the glass in our DFT code, 6 runs (97 atoms): 188 to 955 s each on 16 vCPUs (AMD EPYC, Intel Xeon).", "levels of the glass in our DFT code, once with HSE06 and twice with dielectric-dependent PBE0, 6 runs (97 atoms): 416 to 800 s each on 16 vCPUs (AMD EPYC, Intel Xeon).", "melt and quench of the insulator on the channel with PET-MAD, 10 runs (274 atoms): 851 to 2,939 s each on 16 vCPUs (AMD EPYC, Intel Xeon).", "r²SCAN relaxation of the stack in our DFT code, 10 runs (364 atoms): 649 to 2,013 s each on 16 vCPUs (AMD EPYC, Intel Xeon)."]}